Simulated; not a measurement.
{"formula": "V2Pd8Sn", "space_group": "C2/m", "property": "Bader charges", "method": {"name": "r²SCAN, with Bader's analysis of the density", "program": "our DFT code", "known_error": "In our tests on over 100 crystals, our DFT code's and VASP's mean charges of an element differed by 0.01 e in the median, and by about 0.3 e at most, in perchlorates, where our DFT code's match a calculation with all the electrons."}, "notes": ["Sites are numbered by element in the order of the structure's list, and are given only where an element's atoms differ by 0.05 e or more.", "A Bader charge is not an oxidation state: in a salt it's usually smaller, and in an alloy it also counts how the atoms share the space.", "Our own script averages the atoms' charges, and gives any maximum of the density on a bond between two like atoms of a non-metal or metalloid to those atoms.", "Electrons between the atoms, as in an electride, count as an atom's unless the density has a maximum there.", "The values leave out spin–orbit coupling.", "The remaining notes are on the crystal's structure and ground state.", "A non-collinear magnetic order, of which none was calculated, may be lower.", "r²SCAN can give a metal moments that are too large, or that the real one lacks, and can choose the wrong order."], "values": {"mean_charges_e": {"V": 1.19, "Pd": -0.4, "Sn": 0.81}, "charges_of_unlike_sites_e": {"Pd1": -0.43, "Pd2": -0.39, "Pd3": -0.47, "Pd4": -0.3}, "mean_basin_volumes_Å3": {"V": 10.3, "Pd": 16.3, "Sn": 15.6}}, "structure": {"cell": {"a": 14.097, "b": 3.968, "c": 6.161, "beta": 104.42}, "sites": [["V", "4i", 0.2751, 0, 0.3551], ["Pd", "4i", 0.0979, 0, 0.4632], ["Pd", "4i", 0.182, 0, 0.9176], ["Pd", "4i", 0.3525, 0, 0.7948], ["Pd", "4i", 0.4541, 0, 0.2696], ["Sn", "2a", 0, 0, 0]], "relaxed_in": "r²SCAN", "starting_structure": "a calculated one from the Alexandria database"}, "ground_state": {"method": "r²SCAN", "program": "our DFT code", "energy_above_hull_meV_per_atom": 41, "magnetic_order": "antiferromagnetic"}, "run_times": {"this_property": ["Our DFT code, r²SCAN single point with Bader charges (22 atoms, 320 k-points, spin-polarised): 3.7 min on 16 vCPUs (AMD EPYC)."]}}